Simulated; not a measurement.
{"formula": "Mg4Pd15Sb", "space_group": "P4/mmm", "property": "plasma frequency and Fermi velocity", "method": {"name": "r²SCAN", "program": "The DFT code and BoltzTraP2 26.3.1", "known_error": "In our tests on 28 metals, its plasma frequencies missed the measured ones by 13% in the median and were mostly too high, most of all in the magnets Fe and FeSn, at 1.7 and 2.6 times the measured."}, "notes": ["BoltzTraP2 interpolated the bands from 3125 irreducible k-points. The sums over the Fermi surface are at 300 K, without spin–orbit coupling. The plasma frequency is Drude's, unscreened. All electrons are taken to have one mean free path λ, which isn't calculated. Correlations that make electrons heavier are left out."], "structure": {"cell": {"a": 3.96, "c": 19.64}, "sites": [["Mg", "2g", 0, 0, 0.2034], ["Mg", "2g", 0, 0, 0.4006], ["Pd", "1c", 0.5, 0.5, 0], ["Pd", "2e", 0, 0.5, 0.5], ["Pd", "2h", 0.5, 0.5, 0.2028], ["Pd", "2h", 0.5, 0.5, 0.4015], ["Pd", "4i", 0, 0.5, 0.1025], ["Pd", "4i", 0, 0.5, 0.3024], ["Sb", "1a", 0, 0, 0]], "relaxed_in": "r²SCAN", "starting_structure": "a calculated one from the Alexandria database"}, "values": {"plasma_frequency_eV": 3.85, "rms_fermi_velocity_1e5_m_per_s": 3.41, "resistivity_times_mean_free_path_1e-16_ohm_m2": 14.4, "lowest_plasma_frequency_eV": 3.53, "highest_plasma_frequency_eV": 4.0, "resistivity_times_mean_free_path_along_best_axis_1e-16_ohm_m2": 13.2, "resistivity_times_mean_free_path_along_worst_axis_1e-16_ohm_m2": 17.6}, "ground_state": {"method": "r²SCAN", "program": "dft", "energy_above_hull_meV_per_atom": 11, "magnetic_order": "none"}, "notes_on_the_results": {"notes": ["The plasma frequency is 4.00 eV in the ab plane and 3.53 along c, with a root mean square of 3.85. On their own k-mesh, these sums have 0.75 states per eV and atom at the Fermi level.", "The resistivity times λ is 13.2 × 10⁻¹⁶ Ω m² in the ab plane and 17.6 along c, with a harmonic mean of 14.4."]}, "run_times": {"this_property": ["r²SCAN single point with band energies, 18 runs (20 atoms, 144 k-points): from 12 s (bands at 84 k-points) to 2.0 min (bands at 320 k-points) on 16 vCPUs, summing to 19 min.", "BoltzTraP2, band interpolation and Boltzmann transport, 6 runs (20 atoms, 14 bands): from 5 s (44 irreducible k-points) to 1.8 min (3,125 irreducible k-points) on 4 vCPUs (AMD EPYC), summing to 2.5 min.", "Together these used 5.1 vCPU-hours."]}}